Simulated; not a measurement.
{"material": "amorphous Ge₀.₉Dy₀.₁O₁.₉₅ on 4H-SiC", "family": "amorphous insulators on GaN and silicon carbide", "design": {"channel": "4H-SiC", "host": "Ge", "guest": "Dy", "share": 0.1, "nitrogen": 0}, "what": "one periodic stack of amorphous Ge₀.₉Dy₀.₁O₁.₉₅ and 4H-SiC(0001), with two interfaces", "formula": "Dy4C120Ge32H24O82Si120", "method": "Quenched from the melt with the learned potential PET-MAD, and partly relaxed in r²SCAN (our DFT code) with the channel's inner planes held. The barriers use this stack's line-up, HSE06 edges for the channel, and dielectric-dependent PBE0 edges for the vibrating glass. The channel is two mirrored halves, whose backs are capped with hydrogen and face each other across a gap.", "check_against_measurements": {"summary": "Barriers for holes were compared with 18 photoemission values from three groups, mostly of simple oxides on GaN. A change of insulator within one group's values was 0.63 eV off, against 1.03 eV for predicting no change, but among the metal oxides alone it was hardly better than predicting no change. Barriers for electrons failed the same check (1.6 eV off, no better than no change), and oxynitrides, the interface's own dipole and the other properties are unchecked.", "properties": {"barrier for holes": {"bar": "missed, with an error in a change of 0.63 eV, where 0.5 was allowed and predicting no change gives 1.03", "least_change_taken_as_resolved": "0.65 eV"}}, "failed": {"barrier for electrons": "an error in a change of 1.63 eV, against a bar of 0.50 and 1.60 for predicting no change"}}, "known_limit": "Against 12 measured cases on GaN and SiC, ten of this method's conduction edges were within about 0.8 eV, as often high as low. MgO's was about 3 eV too low, and that of an oxide of Al and Ti 1.5 eV too high. So a change in the barrier for electrons between insulators was no better than predicting none. Where our DFT code holds a lanthanide's 4f shell in the core, it uses pslibrary's PAW files with an added f projector. That projector was set by agreement with VASP, so a repeat in VASP isn't wholly independent.", "caveats": ["The learned potential treated Dy as Y. DFT has Dy with its 4f shell in the core, so the edges leave out any 4f levels.", "By our own rule, a cell is partly crystallised if its cations' strongest Bragg peak is over half a perfect crystal's. Glassy ones have 0.15 to 0.4 of it, and some lie between.", "The hybrid's gaps of these glasses can miss those of real films by about 2 eV either way. Silica's is 9.9 eV against a measured 8.9 (Afanas'ev and Stesmans, 2000), and MgO's barriers on GaN are 2.3 eV for holes and 0.1 for electrons, against a measured 1.2 and 2.8 (Supardan and colleagues, 2019)."], "quench_ps": 13.8, "partly_crystallised": false, "strongest_bragg_peak_of_the_cations": 0.185, "barriers_ev": {"electrons": -0.26, "holes": 3.346}, "r2scan_gap_at_one_k_point_ev": 1.998, "largest_force_left_ev_angstrom": 0.064, "structure_from_learned_potential": {"lattice_angstrom": [[9.228, 5.328, 0.0], [-9.228, 5.328, 0.0], [0.0, 0.0, 46.553]], "sites_fractional": [["Si", 0.0026, 0.5039, 0.5896], ["Si", 0.1685, 0.8334, 0.5882], ["Si", 0.001, 0.9996, 0.5866], ["Si", 0.1683, 0.3361, 0.5885], ["Si", 0.3347, 0.6703, 0.5907], ["Si", 0.332, 0.1647, 0.5887], ["Si", 0.5049, 0.5073, 0.5894], ["Si", 0.6672, 0.836, 0.5877], ["Si", 0.4997, 0.004, 0.5887], ["Si", 0.6685, 0.3382, 0.5903], ["Si", 0.8327, 0.6694, 0.588], ["Si", 0.837, 0.1692, 0.5878], ["C", 0.1689, 0.6684, 0.5752], ["C", 0.3336, 0.001, 0.5746], ["C", 0.1683, 0.1692, 0.575], ["C", 0.3352, 0.503, 0.5763], ["C", 0.5005, 0.8368, 0.5757], ["C", 0.5002, 0.3352, 0.5767], ["C", 0.6679, 0.6705, 0.5741], ["C", 0.8341, 0.0017, 0.5745], ["C", 0.6688, 0.1704, 0.5763], ["C", 0.834, 0.5018, 0.5758], ["C", 0.002, 0.8333, 0.5747], ["C", 0.002, 0.336, 0.5751], ["Si", 0.1671, 0.6669, 0.5349], ["Si", 0.3333, 0.9999, 0.5344], ["Si", 0.1673, 0.1675, 0.5345], ["Si", 0.3336, 0.5007, 0.5352], ["Si", 0.4995, 0.8336, 0.5349], ["Si", 0.5002, 0.3338, 0.5353], ["Si", 0.6666, 0.6671, 0.5343], ["Si", 0.8331, 0.0001, 0.5342], ["Si", 0.667, 0.1676, 0.5351], ["Si", 0.8333, 0.5001, 0.5351], ["Si", 0.0003, 0.8328, 0.5343], ["Si", 0.0005, 0.334, 0.5346], ["C", 0.1667, 0.5, 0.5212], ["C", 0.3333, 0.8333, 0.5212], ["C", 0.1667, 1.0, 0.5212], ["C", 0.3333, 0.3333, 0.5212], ["C", 0.5, 0.6667, 0.5212], ["C", 0.5, 0.1667, 0.5212], ["C", 0.6667, 0.5, 0.5212], ["C", 0.8333, 0.8333, 0.5212], ["C", 0.6667, 1.0, 0.5212], ["C", 0.8333, 0.3333, 0.5212], ["C", 0.0, 0.6667, 0.5212], ["C", 0.0, 0.1667, 0.5212], ["Si", 0.1667, 0.5, 0.4805], ["Si", 0.3333, 0.8333, 0.4805], ["Si", 0.1667, 1.0, 0.4805], ["Si", 0.3333, 0.3333, 0.4805], ["Si", 0.5, 0.6667, 0.4805], ["Si", 0.5, 0.1667, 0.4805], ["Si", 0.6667, 0.5, 0.4805], ["Si", 0.8333, 0.8333, 0.4805], ["Si", 0.6667, 1.0, 0.4805], ["Si", 0.8333, 0.3333, 0.4805], ["Si", 0.0, 0.6667, 0.4805], ["Si", 0.0, 0.1667, 0.4805], ["C", 0.1667, 0.6667, 0.4669], ["C", 0.3333, 0.0, 0.4669], ["C", 0.1667, 0.1667, 0.4669], ["C", 0.3333, 0.5, 0.4669], ["C", 0.5, 0.8333, 0.4669], ["C", 0.5, 0.3333, 0.4669], ["C", 0.6667, 0.6667, 0.4669], ["C", 0.8333, 0.0, 0.4669], ["C", 0.6667, 0.1667, 0.4669], ["C", 0.8333, 0.5, 0.4669], ["C", 0.0, 0.8333, 0.4669], ["C", 0.0, 0.3333, 0.4669], ["Si", 0.1667, 0.6667, 0.4264], ["Si", 0.3333, 0.0, 0.4264], ["Si", 0.1667, 0.1667, 0.4264], ["Si", 0.3333, 0.5, 0.4264], ["Si", 0.5, 0.8333, 0.4264], ["Si", 0.5, 0.3333, 0.4264], ["Si", 0.6667, 0.6667, 0.4264], ["Si", 0.8333, 0.0, 0.4264], ["Si", 0.6667, 0.1667, 0.4264], ["Si", 0.8333, 0.5, 0.4264], ["Si", 0.0, 0.8333, 0.4264], ["Si", 0.0, 0.3333, 0.4264], ["C", 1.0, 0.5, 0.413], ["C", 0.1667, 0.8333, 0.413], ["C", 0.0, 0.0, 0.413], ["C", 0.1667, 0.3333, 0.413], ["C", 0.3333, 0.6667, 0.413], ["C", 0.3333, 0.1667, 0.413], ["C", 0.5, 0.5, 0.413], ["C", 0.6667, 0.8333, 0.413], ["C", 0.5, 1.0, 0.413], ["C", 0.6667, 0.3333, 0.413], ["C", 0.8333, 0.6667, 0.413], ["C", 0.8333, 0.1667, 0.413], ["Si", 1.0, 0.5, 0.3723], ["Si", 0.1667, 0.8333, 0.3723], ["Si", 0.0, 0.0, 0.3723], ["Si", 0.1667, 0.3333, 0.3723], ["Si", 0.3333, 0.6667, 0.3723], ["Si", 0.3333, 0.1667, 0.3723], ["Si", 0.5, 0.5, 0.3723], ["Si", 0.6667, 0.8333, 0.3723], ["Si", 0.5, 1.0, 0.3723], ["Si", 0.6667, 0.3333, 0.3723], ["Si", 0.8333, 0.6667, 0.3723], ["Si", 0.8333, 0.1667, 0.3723], ["C", 0.1667, 0.6667, 0.3588], ["C", 0.3333, 0.0, 0.3588], ["C", 0.1667, 0.1667, 0.3588], ["C", 0.3333, 0.5, 0.3588], ["C", 0.5, 0.8333, 0.3588], ["C", 0.5, 0.3333, 0.3588], ["C", 0.6667, 0.6667, 0.3588], ["C", 0.8333, 0.0, 0.3588], ["C", 0.6667, 0.1667, 0.3588], ["C", 0.8333, 0.5, 0.3588], ["C", 0.0, 0.8333, 0.3588], ["C", 0.0, 0.3333, 0.3588], ["H", 0.1667, 0.6667, 0.3358], ["H", 0.3333, 0.0, 0.3358], ["H", 0.1667, 0.1667, 0.3358], ["H", 0.3333, 0.5, 0.3358], ["H", 0.5, 0.8333, 0.3358], ["H", 0.5, 0.3333, 0.3358], ["H", 0.6667, 0.6667, 0.3358], ["H", 0.8333, 0.0, 0.3358], ["H", 0.6667, 0.1667, 0.3358], ["H", 0.8333, 0.5, 0.3358], ["H", 0.0, 0.8333, 0.3358], ["H", 0.0, 0.3333, 0.3358], ["Si", 0.9988, 0.5034, 0.0007], ["Si", 0.1691, 0.8381, 0.9982], ["Si", 0.9992, 0.0062, 0.0003], ["Si", 0.1665, 0.3374, 0.0016], ["Si", 0.332, 0.668, 0.9995], ["Si", 0.3311, 0.1742, 0.9994], ["Si", 0.5058, 0.5095, 0.9988], ["Si", 0.6649, 0.8317, 0.9992], ["Si", 0.5002, 0.0059, 0.9999], ["Si", 0.6674, 0.34, 0.0018], ["Si", 0.8335, 0.6735, 1.0], ["Si", 0.828, 0.1697, 0.9988], ["C", 0.1669, 0.671, 0.0132], ["C", 0.3327, 0.0055, 0.0125], ["C", 0.1657, 0.1711, 0.0142], ["C", 0.3349, 0.5038, 0.0134], ["C", 0.4981, 0.8361, 0.0122], ["C", 0.4986, 0.3383, 0.0131], ["C", 0.6683, 0.6706, 0.0148], ["C", 0.8306, 0.0034, 0.0125], ["C", 0.6657, 0.1704, 0.0144], ["C", 0.8352, 0.5065, 0.0137], ["C", 0.0031, 0.8392, 0.0126], ["C", 0.9972, 0.3347, 0.0135], ["Si", 0.1669, 0.6678, 0.0538], ["Si", 0.333, 0.0009, 0.0535], ["Si", 0.1667, 0.1674, 0.0544], ["Si", 0.3342, 0.501, 0.0539], ["Si", 0.4996, 0.8335, 0.0534], ["Si", 0.4993, 0.3342, 0.0538], ["Si", 0.6669, 0.6672, 0.0542], ["Si", 0.8326, 0.0005, 0.0535], ["Si", 0.6666, 0.1669, 0.0543], ["Si", 0.8338, 0.5014, 0.0542], ["Si", 0.0007, 0.8342, 0.0535], ["Si", 0.999, 0.333, 0.0541], ["C", 0.1667, 0.5, 0.0675], ["C", 0.3333, 0.8333, 0.0675], ["C", 0.1667, 1.0, 0.0675], ["C", 0.3333, 0.3333, 0.0675], ["C", 0.5, 0.6667, 0.0675], ["C", 0.5, 0.1667, 0.0675], ["C", 0.6667, 0.5, 0.0675], ["C", 0.8333, 0.8333, 0.0675], ["C", 0.6667, 1.0, 0.0675], ["C", 0.8333, 0.3333, 0.0675], ["C", 0.0, 0.6667, 0.0675], ["C", 0.0, 0.1667, 0.0675], ["Si", 0.1667, 0.5, 0.1082], ["Si", 0.3333, 0.8333, 0.1082], ["Si", 0.1667, 1.0, 0.1082], ["Si", 0.3333, 0.3333, 0.1082], ["Si", 0.5, 0.6667, 0.1082], ["Si", 0.5, 0.1667, 0.1082], ["Si", 0.6667, 0.5, 0.1082], ["Si", 0.8333, 0.8333, 0.1082], ["Si", 0.6667, 1.0, 0.1082], ["Si", 0.8333, 0.3333, 0.1082], ["Si", 0.0, 0.6667, 0.1082], ["Si", 0.0, 0.1667, 0.1082], ["C", 0.1667, 0.6667, 0.1217], ["C", 0.3333, 0.0, 0.1217], ["C", 0.1667, 0.1667, 0.1217], ["C", 0.3333, 0.5, 0.1217], ["C", 0.5, 0.8333, 0.1217], ["C", 0.5, 0.3333, 0.1217], ["C", 0.6667, 0.6667, 0.1217], ["C", 0.8333, 0.0, 0.1217], ["C", 0.6667, 0.1667, 0.1217], ["C", 0.8333, 0.5, 0.1217], ["C", 0.0, 0.8333, 0.1217], ["C", 0.0, 0.3333, 0.1217], ["Si", 0.1667, 0.6667, 0.1623], ["Si", 0.3333, 0.0, 0.1623], ["Si", 0.1667, 0.1667, 0.1623], ["Si", 0.3333, 0.5, 0.1623], ["Si", 0.5, 0.8333, 0.1623], ["Si", 0.5, 0.3333, 0.1623], ["Si", 0.6667, 0.6667, 0.1623], ["Si", 0.8333, 0.0, 0.1623], ["Si", 0.6667, 0.1667, 0.1623], ["Si", 0.8333, 0.5, 0.1623], ["Si", 0.0, 0.8333, 0.1623], ["Si", 0.0, 0.3333, 0.1623], ["C", 1.0, 0.5, 0.1757], ["C", 0.1667, 0.8333, 0.1757], ["C", 0.0, 0.0, 0.1757], ["C", 0.1667, 0.3333, 0.1757], ["C", 0.3333, 0.6667, 0.1757], ["C", 0.3333, 0.1667, 0.1757], ["C", 0.5, 0.5, 0.1757], ["C", 0.6667, 0.8333, 0.1757], ["C", 0.5, 1.0, 0.1757], ["C", 0.6667, 0.3333, 0.1757], ["C", 0.8333, 0.6667, 0.1757], ["C", 0.8333, 0.1667, 0.1757], ["Si", 1.0, 0.5, 0.2163], ["Si", 0.1667, 0.8333, 0.2163], ["Si", 0.0, 0.0, 0.2163], ["Si", 0.1667, 0.3333, 0.2163], ["Si", 0.3333, 0.6667, 0.2163], ["Si", 0.3333, 0.1667, 0.2163], ["Si", 0.5, 0.5, 0.2163], ["Si", 0.6667, 0.8333, 0.2163], ["Si", 0.5, 1.0, 0.2163], ["Si", 0.6667, 0.3333, 0.2163], ["Si", 0.8333, 0.6667, 0.2163], ["Si", 0.8333, 0.1667, 0.2163], ["C", 0.1667, 0.6667, 0.2299], ["C", 0.3333, 0.0, 0.2299], ["C", 0.1667, 0.1667, 0.2299], ["C", 0.3333, 0.5, 0.2299], ["C", 0.5, 0.8333, 0.2299], ["C", 0.5, 0.3333, 0.2299], ["C", 0.6667, 0.6667, 0.2299], ["C", 0.8333, 0.0, 0.2299], ["C", 0.6667, 0.1667, 0.2299], ["C", 0.8333, 0.5, 0.2299], ["C", 0.0, 0.8333, 0.2299], ["C", 0.0, 0.3333, 0.2299], ["H", 0.1667, 0.6667, 0.2529], ["H", 0.3333, 0.0, 0.2529], ["H", 0.1667, 0.1667, 0.2529], ["H", 0.3333, 0.5, 0.2529], ["H", 0.5, 0.8333, 0.2529], ["H", 0.5, 0.3333, 0.2529], ["H", 0.6667, 0.6667, 0.2529], ["H", 0.8333, 0.0, 0.2529], ["H", 0.6667, 0.1667, 0.2529], ["H", 0.8333, 0.5, 0.2529], ["H", 0.0, 0.8333, 0.2529], ["H", 0.0, 0.3333, 0.2529], ["O", 0.4201, 0.79, 0.8576], ["Ge", 0.3544, 0.3783, 0.746], ["O", 0.6486, 0.2222, 0.7864], ["O", 0.7753, 0.3986, 0.6844], ["O", 0.162, 0.332, 0.6245], ["O", 0.9005, 0.3308, 0.7291], ["O", 0.6749, 0.9765, 0.8243], ["O", 0.6587, 0.8124, 0.965], ["O", 0.4175, 0.2686, 0.7605], ["O", 0.4444, 0.4334, 0.7088], ["O", 0.4367, 0.5604, 0.758], ["O", 0.536, 0.0891, 0.8618], ["Ge", 0.1021, 0.1483, 0.8823], ["Ge", 0.6873, 0.6782, 0.945], ["O", 0.5977, 0.2162, 0.9173], ["O", 0.667, 0.7551, 0.862], ["O", 0.7556, 0.0459, 0.8827], ["O", 0.6731, 0.3407, 0.967], ["Dy", 0.2745, 0.2365, 0.6825], ["Ge", 0.7827, 0.8937, 0.8855], ["O", 0.5542, 0.1414, 0.73], ["Ge", 0.313, 0.5532, 0.7854], ["O", 0.6733, 0.3437, 0.6256], ["Ge", 0.5777, 0.2676, 0.757], ["O", 0.5088, 0.0243, 0.9646], ["O", 0.0096, 0.6389, 0.7342], ["Ge", 0.3812, 0.9213, 0.8689], ["Ge", 0.1935, 0.6798, 0.7319], ["Dy", 0.5694, 0.9166, 0.6615], ["O", 0.4536, 0.2485, 0.8223], ["O", 0.6663, 0.8339, 0.6234], ["O", 0.1349, 0.4998, 0.914], ["Ge", 0.8432, 0.2858, 0.6922], ["O", 0.6948, 0.8561, 0.7733], ["O", 0.3374, 0.6785, 0.6254], ["O", 0.7377, 0.1138, 0.68], ["O", 0.2888, 0.8705, 0.7316], ["O", 0.0081, 0.4987, 0.9654], ["O", 0.084, 0.5614, 0.8629], ["Ge", 0.6334, 0.3623, 0.661], ["O", 0.8325, 0.6822, 0.9653], ["O", 0.4395, 0.704, 0.8085], ["O", 0.2107, 0.6115, 0.7656], ["O", 0.8738, 0.0187, 0.7282], ["Dy", 0.001, 0.2106, 0.7511], ["O", 0.553, 0.6985, 0.6714], ["O", 0.3331, 0.8864, 0.9054], ["O", 0.7357, 0.4817, 0.8197], ["O", 0.1981, 0.2573, 0.7253], ["O", 0.5013, 0.5306, 0.8291], ["Ge", 0.7828, 0.3538, 0.8091], ["Ge", 0.8887, 0.4752, 0.7493], ["O", 0.8078, 0.1758, 0.9633], ["Ge", 0.1849, 0.8659, 0.9258], ["O", 0.2196, 0.3505, 0.7775], ["O", 0.1623, 0.0124, 0.9186], ["Ge", 0.1105, 0.2574, 0.814], ["Ge", 0.0186, 0.5566, 0.8983], ["O", 0.4781, 0.9372, 0.7758], ["O", 0.1779, 0.8383, 0.624], ["O", 0.001, 0.0015, 0.6211], ["Ge", 0.0003, 0.2513, 0.6446], ["Ge", 0.18, 0.4709, 0.8591], ["O", 0.7767, 0.8266, 0.919], ["Ge", 0.3196, 0.9961, 0.6443], ["Ge", 0.4725, 0.9578, 0.7387], ["O", 0.1638, 0.3421, 0.9656], ["Ge", 0.5765, 0.8779, 0.7954], ["Ge", 0.7119, 0.8695, 0.736], ["O", 0.8243, 0.6785, 0.6228], ["Ge", 0.6533, 0.1839, 0.9501], ["Ge", 0.6825, 0.6879, 0.6425], ["O", 0.7116, 0.4401, 0.7449], ["O", 0.5249, 0.5293, 0.9644], ["O", 0.0345, 0.7161, 0.9105], ["O", 0.8445, 0.1661, 0.6236], ["O", 0.158, 0.1229, 0.8175], ["O", 0.1131, 0.2221, 0.9164], ["O", 0.8294, 0.829, 0.6677], ["O", 0.3132, 0.6476, 0.9641], ["O", 0.7009, 0.7072, 0.7246], ["Ge", 0.5854, 0.6009, 0.6981], ["O", 0.4901, 0.0119, 0.6241], ["O", 0.3147, 0.185, 0.9642], ["Ge", 0.2945, 0.1217, 0.8391], ["O", 0.0354, 0.14, 0.6685], ["O", 0.2184, 0.6114, 0.7007], ["O", 0.198, 0.4595, 0.8199], ["O", 0.5794, 0.3741, 0.8731], ["O", 0.2756, 0.1913, 0.8719], ["O", 0.2603, 0.9445, 0.8459], ["Ge", 0.1554, 0.133, 0.9438], ["Ge", 0.9976, 0.9614, 0.657], ["O", 0.5623, 0.8801, 0.7196], ["O", 0.928, 0.4461, 0.7844], ["O", 0.8128, 0.2736, 0.8389], ["O", 0.9636, 0.9783, 0.8722], ["O", 0.0099, 0.369, 0.6721], ["O", 0.006, 0.0257, 0.9654], ["O", 0.0123, 0.5069, 0.6239], ["O", 0.1823, 0.8403, 0.963], ["O", 0.3517, 0.8888, 0.669], ["O", 0.4658, 0.2213, 0.6713], ["Dy", 0.1732, 0.6459, 0.6559], ["O", 0.3202, 0.1431, 0.6239], ["Ge", 0.6971, 0.0971, 0.8522], ["Ge", 0.6687, 0.4, 0.9055], ["Ge", 0.1582, 0.494, 0.9506], ["O", 0.5274, 0.5313, 0.624], ["O", 0.3494, 0.5308, 0.8734], ["O", 0.6638, 0.5485, 0.9178], ["O", 0.0783, 0.2738, 0.8573], ["Ge", 0.5702, 0.419, 0.8382], ["O", 0.9505, 0.1853, 0.7958], ["Ge", 0.4873, 0.6667, 0.8506], ["O", 0.1703, 0.9951, 0.6693], ["O", 0.6613, 0.5409, 0.6698], ["O", 0.8423, 0.4221, 0.8995]]}, "structure_after_r2scan": {"lattice_angstrom": [[9.228, 5.328, 0.0], [-9.228, 5.328, 0.0], [0.0, 0.0, 46.553]], "sites_fractional": [["Si", 0.002, 0.5007, 0.5895], ["Si", 0.1684, 0.8325, 0.5884], ["Si", 0.9995, 0.9967, 0.5867], ["Si", 0.1667, 0.3324, 0.5889], ["Si", 0.3355, 0.6686, 0.5909], ["Si", 0.3307, 0.1622, 0.5884], ["Si", 0.5043, 0.5025, 0.5892], ["Si", 0.6673, 0.8316, 0.5878], ["Si", 0.4989, 0.0015, 0.5889], ["Si", 0.6678, 0.3336, 0.5897], ["Si", 0.833, 0.6656, 0.5874], ["Si", 0.8347, 0.1654, 0.5874], ["C", 0.169, 0.6667, 0.5756], ["C", 0.3334, 0.9991, 0.5746], ["C", 0.1668, 0.1668, 0.5751], ["C", 0.3343, 0.5002, 0.5769], ["C", 0.5011, 0.8346, 0.5761], ["C", 0.4996, 0.332, 0.5764], ["C", 0.6672, 0.6668, 0.574], ["C", 0.8329, 0.9984, 0.5745], ["C", 0.6674, 0.1669, 0.5759], ["C", 0.8338, 0.4985, 0.5756], ["C", 0.0017, 0.8314, 0.5748], ["C", 0.0012, 0.3331, 0.5753], ["Si", 0.1673, 0.6667, 0.535], ["Si", 0.3333, 0.9995, 0.5344], ["Si", 0.1669, 0.1671, 0.5345], ["Si", 0.3333, 0.5001, 0.5353], ["Si", 0.4997, 0.8334, 0.535], ["Si", 0.5, 0.3331, 0.5351], ["Si", 0.6665, 0.6666, 0.5342], ["Si", 0.8328, 0.9994, 0.5342], ["Si", 0.6666, 0.1668, 0.5348], ["Si", 0.8333, 0.4994, 0.5349], ["Si", 0.0005, 0.8327, 0.5343], ["Si", 0.0004, 0.3335, 0.5347], ["C", 0.1667, 0.5, 0.5212], ["C", 0.3333, 0.8333, 0.5212], ["C", 0.1667, 1.0, 0.5212], ["C", 0.3333, 0.3333, 0.5212], ["C", 0.5, 0.6667, 0.5212], ["C", 0.5, 0.1667, 0.5212], ["C", 0.6667, 0.5, 0.5212], ["C", 0.8333, 0.8333, 0.5212], ["C", 0.6667, 1.0, 0.5212], ["C", 0.8333, 0.3333, 0.5212], ["C", 0.0, 0.6667, 0.5212], ["C", 0.0, 0.1667, 0.5212], ["Si", 0.1667, 0.5, 0.4805], ["Si", 0.3333, 0.8333, 0.4805], ["Si", 0.1667, 1.0, 0.4805], ["Si", 0.3333, 0.3333, 0.4805], ["Si", 0.5, 0.6667, 0.4805], ["Si", 0.5, 0.1667, 0.4805], ["Si", 0.6667, 0.5, 0.4805], ["Si", 0.8333, 0.8333, 0.4805], ["Si", 0.6667, 1.0, 0.4805], ["Si", 0.8333, 0.3333, 0.4805], ["Si", 0.0, 0.6667, 0.4805], ["Si", 0.0, 0.1667, 0.4805], ["C", 0.1667, 0.6667, 0.4669], ["C", 0.3333, 0.0, 0.4669], ["C", 0.1667, 0.1667, 0.4669], ["C", 0.3333, 0.5, 0.4669], ["C", 0.5, 0.8333, 0.4669], ["C", 0.5, 0.3333, 0.4669], ["C", 0.6667, 0.6667, 0.4669], ["C", 0.8333, 0.0, 0.4669], ["C", 0.6667, 0.1667, 0.4669], ["C", 0.8333, 0.5, 0.4669], ["C", 0.0, 0.8333, 0.4669], ["C", 0.0, 0.3333, 0.4669], ["Si", 0.1667, 0.6667, 0.4264], ["Si", 0.3333, 0.0, 0.4264], ["Si", 0.1667, 0.1667, 0.4264], ["Si", 0.3333, 0.5, 0.4264], ["Si", 0.5, 0.8333, 0.4264], ["Si", 0.5, 0.3333, 0.4264], ["Si", 0.6667, 0.6667, 0.4264], ["Si", 0.8333, 0.0, 0.4264], ["Si", 0.6667, 0.1667, 0.4264], ["Si", 0.8333, 0.5, 0.4264], ["Si", 0.0, 0.8333, 0.4264], ["Si", 0.0, 0.3333, 0.4264], ["C", 1.0, 0.5, 0.413], ["C", 0.1667, 0.8333, 0.413], ["C", 0.0, 0.0, 0.413], ["C", 0.1667, 0.3333, 0.413], ["C", 0.3333, 0.6667, 0.413], ["C", 0.3333, 0.1667, 0.413], ["C", 0.5, 0.5, 0.413], ["C", 0.6667, 0.8333, 0.413], ["C", 0.5, 1.0, 0.413], ["C", 0.6667, 0.3333, 0.413], ["C", 0.8333, 0.6667, 0.413], ["C", 0.8333, 0.1667, 0.413], ["Si", 1.0, 0.5, 0.3723], ["Si", 0.1667, 0.8333, 0.3723], ["Si", 0.0, 0.0, 0.3723], ["Si", 0.1667, 0.3333, 0.3723], ["Si", 0.3333, 0.6667, 0.3723], ["Si", 0.3333, 0.1667, 0.3723], ["Si", 0.5, 0.5, 0.3723], ["Si", 0.6667, 0.8333, 0.3723], ["Si", 0.5, 1.0, 0.3723], ["Si", 0.6667, 0.3333, 0.3723], ["Si", 0.8333, 0.6667, 0.3723], ["Si", 0.8333, 0.1667, 0.3723], ["C", 0.1667, 0.6667, 0.3588], ["C", 0.3333, 0.0, 0.3588], ["C", 0.1667, 0.1667, 0.3588], ["C", 0.3333, 0.5, 0.3588], ["C", 0.5, 0.8333, 0.3588], ["C", 0.5, 0.3333, 0.3588], ["C", 0.6667, 0.6667, 0.3588], ["C", 0.8333, 0.0, 0.3588], ["C", 0.6667, 0.1667, 0.3588], ["C", 0.8333, 0.5, 0.3588], ["C", 0.0, 0.8333, 0.3588], ["C", 0.0, 0.3333, 0.3588], ["H", 0.1667, 0.6667, 0.3358], ["H", 0.3333, 0.0, 0.3358], ["H", 0.1667, 0.1667, 0.3358], ["H", 0.3333, 0.5, 0.3358], ["H", 0.5, 0.8333, 0.3358], ["H", 0.5, 0.3333, 0.3358], ["H", 0.6667, 0.6667, 0.3358], ["H", 0.8333, 0.0, 0.3358], ["H", 0.6667, 0.1667, 0.3358], ["H", 0.8333, 0.5, 0.3358], ["H", 0.0, 0.8333, 0.3358], ["H", 0.0, 0.3333, 0.3358], ["Si", 0.998, 0.4991, 0.0007], ["Si", 0.1679, 0.8333, 0.9982], ["Si", 0.9978, 0.0013, 0.0004], ["Si", 0.1658, 0.3323, 0.0017], ["Si", 0.3312, 0.664, 0.9996], ["Si", 0.3306, 0.1691, 0.9996], ["Si", 0.5041, 0.5044, 0.9992], ["Si", 0.6644, 0.8271, 0.999], ["Si", 0.4992, 0.0011, 0.0001], ["Si", 0.6661, 0.3353, 0.0017], ["Si", 0.8326, 0.6683, 0.0003], ["Si", 0.8282, 0.1655, 0.9994], ["C", 0.1659, 0.6674, 0.0131], ["C", 0.3317, 0.001, 0.0123], ["C", 0.1651, 0.1666, 0.0141], ["C", 0.3339, 0.4997, 0.0134], ["C", 0.498, 0.8323, 0.0121], ["C", 0.4978, 0.3341, 0.013], ["C", 0.6673, 0.6663, 0.0148], ["C", 0.8299, 0.9991, 0.0125], ["C", 0.6649, 0.1666, 0.0144], ["C", 0.834, 0.5018, 0.0136], ["C", 0.0022, 0.8351, 0.0125], ["C", 0.9974, 0.3313, 0.0135], ["Si", 0.1666, 0.6672, 0.0538], ["Si", 0.3328, 0.0001, 0.0535], ["Si", 0.1665, 0.1667, 0.0544], ["Si", 0.334, 0.5002, 0.054], ["Si", 0.4995, 0.8328, 0.0534], ["Si", 0.4992, 0.3334, 0.0538], ["Si", 0.6667, 0.6664, 0.0543], ["Si", 0.8323, 0.9996, 0.0536], ["Si", 0.6664, 0.1663, 0.0544], ["Si", 0.8336, 0.5005, 0.0542], ["Si", 0.0006, 0.8335, 0.0536], ["Si", 0.999, 0.3325, 0.0541], ["C", 0.1667, 0.5, 0.0675], ["C", 0.3333, 0.8333, 0.0675], ["C", 0.1667, 1.0, 0.0675], ["C", 0.3333, 0.3333, 0.0675], ["C", 0.5, 0.6667, 0.0675], ["C", 0.5, 0.1667, 0.0675], ["C", 0.6667, 0.5, 0.0675], ["C", 0.8333, 0.8333, 0.0675], ["C", 0.6667, 1.0, 0.0675], ["C", 0.8333, 0.3333, 0.0675], ["C", 0.0, 0.6667, 0.0675], ["C", 0.0, 0.1667, 0.0675], ["Si", 0.1667, 0.5, 0.1082], ["Si", 0.3333, 0.8333, 0.1082], ["Si", 0.1667, 1.0, 0.1082], ["Si", 0.3333, 0.3333, 0.1082], ["Si", 0.5, 0.6667, 0.1082], ["Si", 0.5, 0.1667, 0.1082], ["Si", 0.6667, 0.5, 0.1082], ["Si", 0.8333, 0.8333, 0.1082], ["Si", 0.6667, 1.0, 0.1082], ["Si", 0.8333, 0.3333, 0.1082], ["Si", 0.0, 0.6667, 0.1082], ["Si", 0.0, 0.1667, 0.1082], ["C", 0.1667, 0.6667, 0.1217], ["C", 0.3333, 0.0, 0.1217], ["C", 0.1667, 0.1667, 0.1217], ["C", 0.3333, 0.5, 0.1217], ["C", 0.5, 0.8333, 0.1217], ["C", 0.5, 0.3333, 0.1217], ["C", 0.6667, 0.6667, 0.1217], ["C", 0.8333, 0.0, 0.1217], ["C", 0.6667, 0.1667, 0.1217], ["C", 0.8333, 0.5, 0.1217], ["C", 0.0, 0.8333, 0.1217], ["C", 0.0, 0.3333, 0.1217], ["Si", 0.1667, 0.6667, 0.1623], ["Si", 0.3333, 0.0, 0.1623], ["Si", 0.1667, 0.1667, 0.1623], ["Si", 0.3333, 0.5, 0.1623], ["Si", 0.5, 0.8333, 0.1623], ["Si", 0.5, 0.3333, 0.1623], ["Si", 0.6667, 0.6667, 0.1623], ["Si", 0.8333, 0.0, 0.1623], ["Si", 0.6667, 0.1667, 0.1623], ["Si", 0.8333, 0.5, 0.1623], ["Si", 0.0, 0.8333, 0.1623], ["Si", 0.0, 0.3333, 0.1623], ["C", 1.0, 0.5, 0.1757], ["C", 0.1667, 0.8333, 0.1757], ["C", 0.0, 0.0, 0.1757], ["C", 0.1667, 0.3333, 0.1757], ["C", 0.3333, 0.6667, 0.1757], ["C", 0.3333, 0.1667, 0.1757], ["C", 0.5, 0.5, 0.1757], ["C", 0.6667, 0.8333, 0.1757], ["C", 0.5, 1.0, 0.1757], ["C", 0.6667, 0.3333, 0.1757], ["C", 0.8333, 0.6667, 0.1757], ["C", 0.8333, 0.1667, 0.1757], ["Si", 1.0, 0.5, 0.2163], ["Si", 0.1667, 0.8333, 0.2163], ["Si", 0.0, 0.0, 0.2163], ["Si", 0.1667, 0.3333, 0.2163], ["Si", 0.3333, 0.6667, 0.2163], ["Si", 0.3333, 0.1667, 0.2163], ["Si", 0.5, 0.5, 0.2163], ["Si", 0.6667, 0.8333, 0.2163], ["Si", 0.5, 1.0, 0.2163], ["Si", 0.6667, 0.3333, 0.2163], ["Si", 0.8333, 0.6667, 0.2163], ["Si", 0.8333, 0.1667, 0.2163], ["C", 0.1667, 0.6667, 0.2299], ["C", 0.3333, 0.0, 0.2299], ["C", 0.1667, 0.1667, 0.2299], ["C", 0.3333, 0.5, 0.2299], ["C", 0.5, 0.8333, 0.2299], ["C", 0.5, 0.3333, 0.2299], ["C", 0.6667, 0.6667, 0.2299], ["C", 0.8333, 0.0, 0.2299], ["C", 0.6667, 0.1667, 0.2299], ["C", 0.8333, 0.5, 0.2299], ["C", 0.0, 0.8333, 0.2299], ["C", 0.0, 0.3333, 0.2299], ["H", 0.1667, 0.6667, 0.2529], ["H", 0.3333, 0.0, 0.2529], ["H", 0.1667, 0.1667, 0.2529], ["H", 0.3333, 0.5, 0.2529], ["H", 0.5, 0.8333, 0.2529], ["H", 0.5, 0.3333, 0.2529], ["H", 0.6667, 0.6667, 0.2529], ["H", 0.8333, 0.0, 0.2529], ["H", 0.6667, 0.1667, 0.2529], ["H", 0.8333, 0.5, 0.2529], ["H", 0.0, 0.8333, 0.2529], ["H", 0.0, 0.3333, 0.2529], ["O", 0.4335, 0.7574, 0.8616], ["Ge", 0.3565, 0.3366, 0.7447], ["O", 0.6478, 0.1795, 0.7859], ["O", 0.7373, 0.3413, 0.6876], ["O", 0.1576, 0.3243, 0.6256], ["O", 0.8859, 0.2812, 0.7287], ["O", 0.6706, 0.9339, 0.8238], ["O", 0.6587, 0.8022, 0.9649], ["O", 0.4138, 0.2185, 0.7571], ["O", 0.449, 0.4049, 0.7077], ["O", 0.4456, 0.514, 0.7597], ["O", 0.5444, 0.0577, 0.8619], ["Ge", 0.1083, 0.0949, 0.8842], ["Ge", 0.6824, 0.6611, 0.9457], ["O", 0.6146, 0.2054, 0.9164], ["O", 0.6681, 0.7121, 0.8607], ["O", 0.7655, 0.0113, 0.8804], ["O", 0.6696, 0.3307, 0.9667], ["Dy", 0.2701, 0.2358, 0.6775], ["Ge", 0.7819, 0.854, 0.8839], ["O", 0.5562, 0.0948, 0.73], ["Ge", 0.3134, 0.5016, 0.7855], ["O", 0.6732, 0.3312, 0.6251], ["Ge", 0.5772, 0.2236, 0.7562], ["O", 0.508, 0.0173, 0.9647], ["O", 0.0124, 0.5877, 0.7315], ["Ge", 0.3903, 0.8896, 0.8697], ["Ge", 0.1969, 0.6294, 0.7296], ["Dy", 0.5463, 0.8778, 0.6594], ["O", 0.4557, 0.2094, 0.8219], ["O", 0.6651, 0.8203, 0.6237], ["O", 0.1364, 0.4823, 0.9145], ["Ge", 0.8187, 0.2377, 0.6922], ["O", 0.6867, 0.8072, 0.7739], ["O", 0.3419, 0.68, 0.6261], ["O", 0.721, 0.0658, 0.6797], ["O", 0.2852, 0.8194, 0.732], ["O", 0.0076, 0.4924, 0.9652], ["O", 0.0885, 0.5188, 0.8612], ["Ge", 0.6238, 0.3332, 0.6601], ["O", 0.8304, 0.6716, 0.9655], ["O", 0.4274, 0.6613, 0.809], ["O", 0.2075, 0.5429, 0.7614], ["O", 0.8717, 0.9824, 0.7296], ["Dy", 0.0055, 0.1794, 0.7499], ["O", 0.5568, 0.6734, 0.6718], ["O", 0.3436, 0.8794, 0.9062], ["O", 0.7354, 0.4396, 0.8194], ["O", 0.2001, 0.2332, 0.7226], ["O", 0.501, 0.4931, 0.8273], ["Ge", 0.7831, 0.3134, 0.8081], ["Ge", 0.8876, 0.4319, 0.7484], ["O", 0.8095, 0.1689, 0.9638], ["Ge", 0.1888, 0.8506, 0.9254], ["O", 0.2246, 0.3, 0.7769], ["O", 0.1544, 0.9932, 0.919], ["Ge", 0.1082, 0.2034, 0.8135], ["Ge", 0.0273, 0.5368, 0.8958], ["O", 0.471, 0.8937, 0.7763], ["O", 0.1793, 0.8392, 0.6243], ["O", 0.9938, 0.9967, 0.6214], ["Ge", 0.9911, 0.2381, 0.6443], ["Ge", 0.1751, 0.4188, 0.8573], ["O", 0.7654, 0.8024, 0.9187], ["Ge", 0.3248, 0.9991, 0.6452], ["Ge", 0.4687, 0.9117, 0.739], ["O", 0.1628, 0.3329, 0.9653], ["Ge", 0.5695, 0.8329, 0.7954], ["Ge", 0.7123, 0.8301, 0.7368], ["O", 0.8253, 0.6687, 0.6223], ["Ge", 0.6555, 0.1749, 0.9508], ["Ge", 0.6839, 0.6727, 0.6422], ["O", 0.711, 0.3999, 0.7459], ["O", 0.5205, 0.5191, 0.9644], ["O", 0.05, 0.7013, 0.9073], ["O", 0.8375, 0.1592, 0.6231], ["O", 0.1594, 0.071, 0.816], ["O", 0.1193, 0.2023, 0.914], ["O", 0.8329, 0.8075, 0.6679], ["O", 0.312, 0.6414, 0.9641], ["O", 0.708, 0.6726, 0.7244], ["Ge", 0.5915, 0.5727, 0.6975], ["O", 0.488, 0.0062, 0.6244], ["O", 0.3143, 0.1749, 0.964], ["Ge", 0.2968, 0.0763, 0.8378], ["O", 0.024, 0.1269, 0.6689], ["O", 0.2299, 0.5832, 0.6964], ["O", 0.1931, 0.4092, 0.8182], ["O", 0.5725, 0.3532, 0.8733], ["O", 0.2785, 0.1413, 0.8711], ["O", 0.2707, 0.902, 0.8445], ["Ge", 0.1552, 0.1244, 0.9445], ["Ge", 0.9936, 0.9513, 0.657], ["O", 0.5575, 0.8314, 0.7212], ["O", 0.9287, 0.4044, 0.7835], ["O", 0.8193, 0.2339, 0.8372], ["O", 0.965, 0.9313, 0.8722], ["O", 0.9817, 0.3437, 0.672], ["O", 0.0042, 0.0182, 0.9653], ["O", 0.0127, 0.5022, 0.6239], ["O", 0.1802, 0.8324, 0.9626], ["O", 0.3441, 0.878, 0.6691], ["O", 0.4505, 0.1897, 0.669], ["Dy", 0.1692, 0.6447, 0.655], ["O", 0.3152, 0.1403, 0.6235], ["Ge", 0.701, 0.0601, 0.8509], ["Ge", 0.6745, 0.3861, 0.9044], ["Ge", 0.1578, 0.4865, 0.9512], ["O", 0.5264, 0.5195, 0.624], ["O", 0.3458, 0.4866, 0.8716], ["O", 0.6644, 0.5277, 0.9187], ["O", 0.0836, 0.2229, 0.8555], ["Ge", 0.5693, 0.3817, 0.8374], ["O", 0.9518, 0.1363, 0.7944], ["Ge", 0.4859, 0.6261, 0.8502], ["O", 0.1691, 0.9945, 0.6691], ["O", 0.6658, 0.5161, 0.6687], ["O", 0.8466, 0.4166, 0.894]]}, "definitions": "The barrier for holes is the channel's valence edge less the insulator's, and that for electrons is the insulator's conduction edge less the channel's. By our own rule, the glass's valence edge passes over one filled level for every 20 anions, which in oxides usually puts it 0.2 to 0.7 eV under the highest, and with nitrogen can put it further. Its conduction edge passes over up to as many empty levels that are spread over fewer than ten atoms.", "run_times": ["r²SCAN and HSE06 on the channel's crystal in our DFT code (8 atoms): 8 s on 16 vCPUs (Intel Xeon).", "melt, quench and vibrations of the glass with PET-MAD, 6 runs (112 atoms): 1,043 to 1,981 s each on 4 vCPUs (AMD EPYC, Intel Xeon).", "r²SCAN relaxation of the glass in our DFT code, 6 runs (112 atoms): 235 to 755 s each on 16 vCPUs (Intel Xeon).", "levels of the glass in our DFT code, once with HSE06 and twice with dielectric-dependent PBE0, 6 runs (112 atoms): 383 to 974 s each on 16 vCPUs (AMD EPYC, Intel Xeon).", "melt and quench of the insulator on the channel with PET-MAD, 10 runs (286 atoms): 770 to 3,437 s each on 16 vCPUs (AMD EPYC, Intel Xeon).", "r²SCAN relaxation of the stack in our DFT code, 10 runs (382 atoms): 250 to 632 s each on 16 vCPUs (AMD EPYC, Intel Xeon)."]}